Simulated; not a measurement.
{"formula": "MgAu3Zn2", "space_group": "Cmmm", "property": "plasma frequency and Fermi velocity", "method": {"name": "r²SCAN", "program": "The DFT code and BoltzTraP2 26.3.1", "known_error": "In our tests on 28 metals, its plasma frequencies missed the measured ones by 13% in the median and were mostly too high, most of all in the magnets Fe and FeSn, at 1.7 and 2.6 times the measured."}, "notes": ["BoltzTraP2 interpolated the bands from 1222 irreducible k-points. The sums over the Fermi surface are at 300 K, without spin–orbit coupling. The plasma frequency is Drude's, unscreened. All electrons are taken to have one mean free path λ, which isn't calculated. Correlations that make electrons heavier are left out."], "structure": {"cell": {"a": 4.532, "b": 13.562, "c": 6.322}, "sites": [["Mg", "4i", 0, 0.1665, 0], ["Au", "4k", 0, 0, 0.2615], ["Au", "8n", 0, 0.3385, 0.2556], ["Zn", "2b", 0.5, 0, 0], ["Zn", "2c", 0.5, 0, 0.5], ["Zn", "4j", 0, 0.173, 0.5]], "relaxed_in": "r²SCAN", "starting_structure": "a calculated one from the Alexandria database"}, "values": {"plasma_frequency_eV": 7.62, "rms_fermi_velocity_1e5_m_per_s": 12.5, "resistivity_times_mean_free_path_1e-16_ohm_m2": 11.0, "lowest_plasma_frequency_eV": 7.36, "highest_plasma_frequency_eV": 8.07, "resistivity_times_mean_free_path_along_best_axis_1e-16_ohm_m2": 10.0, "resistivity_times_mean_free_path_along_worst_axis_1e-16_ohm_m2": 11.6}, "ground_state": {"method": "r²SCAN", "program": "dft", "energy_above_hull_meV_per_atom": 8, "magnetic_order": "none"}, "notes_on_the_results": {"notes": ["The plasma frequency is 8.07 eV along a, 7.40 along c and 7.36 along b, with a root mean square of 7.62. On their own k-mesh, these sums have 0.23 states per eV and atom at the Fermi level.", "The resistivity times λ is 10.0 × 10⁻¹⁶ Ω m² along a, 11.4 along c and 11.6 along b, with a harmonic mean of 11.0."]}, "run_times": {"this_property": ["r²SCAN single point with band energies, 8 runs (12 atoms, 216 k-points): from 10 s (bands at 192 k-points) to 38 s (bands at 611 k-points) on 16 vCPUs, summing to 3.4 min.", "BoltzTraP2, band interpolation and Boltzmann transport, 4 runs (12 atoms): from 14 s (8 bands, 80 irreducible k-points) to 20 s (9 bands, 1,222 irreducible k-points) on 4 vCPUs (Intel Xeon), summing to 63 s.", "Together these used 59 vCPU-minutes."]}}